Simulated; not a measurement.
{"formula": "Mn2Pd3Au2", "space_group": "C2/m", "property": "altermagnetism and spin splitting", "method": {"name": "r²SCAN", "program": "dft", "known_error": "Its classing of a given order agreed with a second analysis for all 137 antiferromagnets in our tests, so it is as sure as the calculated order and structure."}, "notes": ["In the calculated order, spins are opposed in all of the Mn–Mn pairs at 3.10 Å and in none at 3.80 Å. The real crystal's pattern can be another.", "The values leave out spin–orbit coupling.", "The remaining notes are on the crystal's structure and ground state.", "r²SCAN can give a metal moments that are too large, or that the real one lacks, and can choose the wrong order."], "structure": {"cell": {"a": 8.955, "b": 3.894, "c": 6.354, "beta": 98.26}, "sites": [["Mn", "4i", 0.4244, 0, 0.2649], ["Pd", "2a", 0, 0, 0], ["Pd", "4i", 0.2817, 0, 0.8558], ["Au", "4i", 0.1378, 0, 0.4245]], "relaxed_in": "r²SCAN", "starting_structure": "a calculated one from the Alexandria database"}, "values": {"is_altermagnet": false, "largest_spin_moment_within_a_sphere_μB": 4.2}, "ground_state": {"method": "r²SCAN", "program": "dft", "energy_above_hull_meV_per_atom": 54, "magnetic_order": "antiferromagnetic"}, "notes_on_the_results": {"notes": ["It isn't an altermagnet, since a translation takes one spin's atoms to the other's, which makes the two spins' bands the same at every k-point. None of the orders that were searched is one."]}}